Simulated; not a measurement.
{"series": "The ions of Nb(NtBu)Brₙ, in the gas", "what_changes": "the number of Br ligands, n", "about": "These values are gathered from the members' own records, and the series may have further members that aren't given here. A pair of members is compared in the methods that have both. The methods disagree on it if two put it in opposite orders, each by more than any stated margin, and it's otherwise too close to tell if one is within that margin. Signs are counted likewise. A percentage is null where the mean size is within the margin. Agreement between methods doesn't show that they're right.", "quantities": [{"quantity": "the vertical ionisation energy, in eV", "methods_and_checks": ["Single points in PySCF, in a triple-zeta basis with diffuse functions (quadruple zeta for CCSD(T)), on ωB97X-D3(BJ) structures, with a shared spin–orbit shift and, unless the value is vertical, zero-point energy. A member may never have been made. The check that follows covers only the members that are marked as within it. On 24 measured vertical ionisation energies of transition metals' compounds (d⁰ and d¹⁰ halides and oxides, metallocenes and two carbonyls), ωB97M-V is off by a mean of 0.22 eV (2.3%), which passes the limit of 5% that was set beforehand, as do its trends."], "members": [{"member": "Nb(NtBu)", "note": "In the reference determinant of B2GP-PLYP-D3(BJ), Nb(NtBu)⁺ at the neutral's structure is a mixture of spins (⟨S²⟩ is 2.21, against 2.00 for a pure triplet), which makes B2GP-PLYP-D3(BJ) less sure.", "ωB97M-V": 6.27, "PBE0-D3(BJ)": 6.48, "r²SCAN-D4": 6.48, "B2GP-PLYP-D3(BJ)": 6.43, "CCSD(T)": 6.46}, {"member": "Nb(NtBu)Br", "ωB97M-V": 6.95, "PBE0-D3(BJ)": 6.93, "r²SCAN-D4": 6.89, "B2GP-PLYP-D3(BJ)": 6.86, "CCSD(T)": 6.87}, {"member": "Nb(NtBu)Br2", "ωB97M-V": 7.96, "PBE0-D3(BJ)": 7.85, "r²SCAN-D4": 7.78, "B2GP-PLYP-D3(BJ)": 7.71}, {"member": "Nb(NtBu)Br3", "ωB97M-V": 9.72, "PBE0-D3(BJ)": 9.35, "r²SCAN-D4": 9.13, "B2GP-PLYP-D3(BJ)": 9.8}], "agreement": {"margin": 0.05, "all methods": {"on_each_member's_sign": {"agree": 4, "disagree": 0}, "on_each_pair's_order": {"agree": 6, "disagree": 0}}, "PBE0-D3(BJ) against ωB97M-V": {"on_each_member's_sign": {"agree": 4, "disagree": 0}, "on_each_pair's_order": {"agree": 6, "disagree": 0}, "mean_difference": -0.0725, "mean_absolute_difference_as_percent_of_the_mean_size": 2.3, "mean_absolute_difference_in_changes_between_members_as_percent_of_their_mean_size": 16.1}, "r²SCAN-D4 against ωB97M-V": {"on_each_member's_sign": {"agree": 4, "disagree": 0}, "on_each_pair's_order": {"agree": 6, "disagree": 0}, "mean_difference": -0.155, "mean_absolute_difference_as_percent_of_the_mean_size": 3.4, "mean_absolute_difference_in_changes_between_members_as_percent_of_their_mean_size": 22.2}, "B2GP-PLYP-D3(BJ) against ωB97M-V": {"on_each_member's_sign": {"agree": 4, "disagree": 0}, "on_each_pair's_order": {"agree": 6, "disagree": 0}, "mean_difference": -0.025, "mean_absolute_difference_as_percent_of_the_mean_size": 1.9, "mean_absolute_difference_in_changes_between_members_as_percent_of_their_mean_size": 12.3}, "CCSD(T) against ωB97M-V": {"on_each_member's_sign": {"agree": 2, "disagree": 0}, "on_each_pair's_order": {"agree": 1, "disagree": 0}, "mean_difference": 0.055, "mean_absolute_difference_as_percent_of_the_mean_size": 2.0, "mean_absolute_difference_in_changes_between_members_as_percent_of_their_mean_size": 39.7}}}, {"quantity": "the adiabatic ionisation energy, in eV", "methods_and_checks": ["Single points in PySCF, in a triple-zeta basis with diffuse functions (quadruple zeta for CCSD(T)), on ωB97X-D3(BJ) structures, with a shared spin–orbit shift and, unless the value is vertical, zero-point energy. A member may never have been made. Each ion has the lowest form that any start reached. Other isomers weren't searched for, and may lie lower. The check that follows covers only the members that are marked as within it. On 23 measured adiabatic ionisation energies of transition metals' compounds (small oxides, carbonyls, Cp compounds and three monofluorides), ωB97M-V is off by a mean of 0.22 eV (2.9%), which passes the limit of 5% that was set beforehand, as do its trends."], "members": [{"member": "Nb(NtBu)", "ωB97M-V": 6.26, "PBE0-D3(BJ)": 6.48, "r²SCAN-D4": 6.47, "B2GP-PLYP-D3(BJ)": 6.39, "CCSD(T)": 6.47}, {"member": "Nb(NtBu)Br", "ωB97M-V": 6.79, "PBE0-D3(BJ)": 6.75, "r²SCAN-D4": 6.73, "B2GP-PLYP-D3(BJ)": 6.63, "CCSD(T)": 6.72}, {"member": "Nb(NtBu)Br2", "ωB97M-V": 7.59, "PBE0-D3(BJ)": 7.43, "r²SCAN-D4": 7.38, "B2GP-PLYP-D3(BJ)": 7.28}, {"member": "Nb(NtBu)Br3", "ωB97M-V": 9.26, "PBE0-D3(BJ)": 8.97, "r²SCAN-D4": 8.79, "B2GP-PLYP-D3(BJ)": 9.34}], "agreement": {"margin": 0.05, "all methods": {"on_each_member's_sign": {"agree": 4, "disagree": 0}, "on_each_pair's_order": {"agree": 6, "disagree": 0}}, "PBE0-D3(BJ) against ωB97M-V": {"on_each_member's_sign": {"agree": 4, "disagree": 0}, "on_each_pair's_order": {"agree": 6, "disagree": 0}, "mean_difference": -0.0675, "mean_absolute_difference_as_percent_of_the_mean_size": 2.4, "mean_absolute_difference_in_changes_between_members_as_percent_of_their_mean_size": 16.8}, "r²SCAN-D4 against ωB97M-V": {"on_each_member's_sign": {"agree": 4, "disagree": 0}, "on_each_pair's_order": {"agree": 6, "disagree": 0}, "mean_difference": -0.133, "mean_absolute_difference_as_percent_of_the_mean_size": 3.2, "mean_absolute_difference_in_changes_between_members_as_percent_of_their_mean_size": 22.3}, "B2GP-PLYP-D3(BJ) against ωB97M-V": {"on_each_member's_sign": {"agree": 4, "disagree": 0}, "on_each_pair's_order": {"agree": 6, "disagree": 0}, "mean_difference": -0.065, "mean_absolute_difference_as_percent_of_the_mean_size": 2.3, "mean_absolute_difference_in_changes_between_members_as_percent_of_their_mean_size": 15.9}, "CCSD(T) against ωB97M-V": {"on_each_member's_sign": {"agree": 2, "disagree": 0}, "on_each_pair's_order": {"agree": 1, "disagree": 0}, "mean_difference": 0.07, "mean_absolute_difference_as_percent_of_the_mean_size": 2.1, "mean_absolute_difference_in_changes_between_members_as_percent_of_their_mean_size": 52.8}}}, {"quantity": "the adiabatic electron affinity, in eV", "methods_and_checks": ["Single points in PySCF, in a triple-zeta basis with diffuse functions (quadruple zeta for CCSD(T)), on ωB97X-D3(BJ) structures, with a shared spin–orbit shift and, unless the value is vertical, zero-point energy. A member may never have been made. Each ion has the lowest form that any start reached. Other isomers weren't searched for, and may lie lower. The check that follows covers only the members that are marked as within it. On 36 measured adiabatic electron affinities of transition metals' compounds (mostly oxides and carbonyls, with only two halides), ωB97M-V is off by a mean of 0.20 eV (9.8%), which passes the limit of 12% that was set beforehand, as do its trends."], "members": [{"member": "Nb(NtBu)", "note": "In the reference determinant of CCSD(T), Nb(NtBu)⁻ is a mixture of spins (⟨S²⟩ is 2.29, against 2.00 for a pure triplet), which makes CCSD(T) and B2GP-PLYP-D3(BJ) less sure.", "ωB97M-V": 0.93, "PBE0-D3(BJ)": 0.71, "r²SCAN-D4": 0.69, "B2GP-PLYP-D3(BJ)": 0.77, "CCSD(T)": 1.05}, {"member": "Nb(NtBu)Br", "ωB97M-V": 1.48, "PBE0-D3(BJ)": 1.5, "r²SCAN-D4": 1.49, "B2GP-PLYP-D3(BJ)": 1.37, "CCSD(T)": 1.54}, {"member": "Nb(NtBu)Br2", "ωB97M-V": 1.86, "PBE0-D3(BJ)": 1.79, "r²SCAN-D4": 1.71, "B2GP-PLYP-D3(BJ)": 1.62}, {"member": "Nb(NtBu)Br3", "ωB97M-V": 2.01, "PBE0-D3(BJ)": 1.81, "r²SCAN-D4": 1.7, "B2GP-PLYP-D3(BJ)": 1.62}], "agreement": {"margin": 0.05, "all methods": {"on_each_member's_sign": {"agree": 4, "disagree": 0}, "on_each_pair's_order": {"agree": 5, "disagree": 0, "too_close_to_tell": 1}}, "PBE0-D3(BJ) against ωB97M-V": {"on_each_member's_sign": {"agree": 4, "disagree": 0}, "on_each_pair's_order": {"agree": 5, "disagree": 0, "too_close_to_tell": 1}, "mean_difference": -0.117, "mean_absolute_difference_as_percent_of_the_mean_size": 8.1, "mean_absolute_difference_in_changes_between_members_as_percent_of_their_mean_size": 23.5}, "r²SCAN-D4 against ωB97M-V": {"on_each_member's_sign": {"agree": 4, "disagree": 0}, "on_each_pair's_order": {"agree": 5, "disagree": 0, "too_close_to_tell": 1}, "mean_difference": -0.173, "mean_absolute_difference_as_percent_of_the_mean_size": 11.3, "mean_absolute_difference_in_changes_between_members_as_percent_of_their_mean_size": 29.0}, "B2GP-PLYP-D3(BJ) against ωB97M-V": {"on_each_member's_sign": {"agree": 4, "disagree": 0}, "on_each_pair's_order": {"agree": 5, "disagree": 0, "too_close_to_tell": 1}, "mean_difference": -0.225, "mean_absolute_difference_as_percent_of_the_mean_size": 14.3, "mean_absolute_difference_in_changes_between_members_as_percent_of_their_mean_size": 25.4}, "CCSD(T) against ωB97M-V": {"on_each_member's_sign": {"agree": 2, "disagree": 0}, "on_each_pair's_order": {"agree": 1, "disagree": 0}, "mean_difference": 0.09, "mean_absolute_difference_as_percent_of_the_mean_size": 7.5, "mean_absolute_difference_in_changes_between_members_as_percent_of_their_mean_size": 10.9}}}, {"quantity": "the peak of the total cross section for ionisation by electrons, in Å²", "methods_and_checks": ["The binary-encounter-Bethe (BEB) model, on PySCF's Hartree–Fock orbitals with its threshold moved to DFT's ionisation energy, or on G₀W₀'s levels from ωB97X-D3(BJ). Both have core potentials beyond Ne. On 1 measured peak cross section of a transition metal's compound, BEB on Hartree–Fock's levels is off by 0.30 Å² (2.0%), but that is too few to judge."], "members": [{"member": "Nb(NtBu)", "BEB on Hartree–Fock's levels": 19.1, "BEB on G₀W₀'s levels": 22.1}, {"member": "Nb(NtBu)Br", "BEB on Hartree–Fock's levels": 21.7, "BEB on G₀W₀'s levels": 24.7}, {"member": "Nb(NtBu)Br2", "BEB on Hartree–Fock's levels": 24.3, "BEB on G₀W₀'s levels": 27.2}, {"member": "Nb(NtBu)Br3", "BEB on Hartree–Fock's levels": 27.1, "BEB on G₀W₀'s levels": 30.8}], "agreement": {"BEB on G₀W₀'s levels against BEB on Hartree–Fock's levels": {"on_each_member's_sign": {"agree": 4, "disagree": 0}, "on_each_pair's_order": {"agree": 6, "disagree": 0}, "mean_difference": 3.15, "mean_absolute_difference_as_percent_of_the_mean_size": 13.7, "mean_absolute_difference_in_changes_between_members_as_percent_of_their_mean_size": 9.0}}}, {"quantity": "the mean static electronic polarisability, in Å³", "methods_and_checks": ["ωB97M-V without its VV10 term, in PySCF, with all electrons in x2c-TZVPPall and diffuse functions. The polarisability is the electronic part alone, from the dipole in small static fields. The check that follows covers only the members that are marked as within it. On 16 measured polarisabilities (of hydrides, halides, three metallocenes and OsO4), ωB97M-V is off by a mean of 0.31 Å³ (3.6%), which passes the limit of 6% that was set beforehand, as do its trends."], "members": [{"member": "Nb(NtBu)", "ωB97M-V": 24.1}, {"member": "Nb(NtBu)Br", "ωB97M-V": 21.3}, {"member": "Nb(NtBu)Br2", "ωB97M-V": 22.0}, {"member": "Nb(NtBu)Br3", "ωB97M-V": 24.8}]}]}